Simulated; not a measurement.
{"formula": "RbAgPuCl6", "space_group": "P-31c", "property": "Bader charges", "method": {"name": "r²SCAN+U (U = 1 eV on Pu), with Bader's analysis of the density", "program": "our DFT code", "known_error": "In our tests on over 100 crystals, our DFT code's and VASP's mean charges of an element differed by 0.01 e in the median, and by about 0.3 e at most, in perchlorates, where our DFT code's match a calculation with all the electrons."}, "notes": ["A Bader charge is not an oxidation state: in a salt it's usually smaller, and in an alloy it also counts how the atoms share the space.", "Our own script averages the atoms' charges, and gives any maximum of the density on a bond between two like atoms of a non-metal or metalloid to those atoms.", "The values leave out spin–orbit coupling.", "The remaining notes are on the crystal's structure and ground state.", "An order of f orbitals can distort a crystal far more here than it really does.", "r²SCAN+U can choose the wrong magnetic order, or give one to a crystal that really has none."], "caution": "The crystal's structure or ground state is in some doubt; see the notes after the results.", "structure": {"cell": {"a": 6.905, "c": 14.735}, "sites": [["Rb", "2b", 0, 0, 0], ["Ag", "2c", "1/3", "2/3", 0.25], ["Pu", "2d", "2/3", "1/3", 0.25], ["Cl", "12i", 0.0153, 0.367, 0.6472]], "relaxed_in": "r²SCAN+U (U = 1 eV on Pu)", "starting_structure": "a calculated one from the Alexandria database"}, "values": {"mean_charges_e": {"Rb": 0.9, "Ag": 0.65, "Pu": 2.31, "Cl": -0.64}, "mean_basin_volumes_Å3": {"Rb": 29.2, "Ag": 19.7, "Pu": 18.1, "Cl": 33.9}}, "ground_state": {"method": "r²SCAN+U", "program": "our DFT code", "energy_above_hull_meV_per_atom": 14, "magnetic_order": "ferromagnetic", "kind_of_order_is_decided_in_this_method": false}, "notes_on_the_results": {"notes": ["The basins leave out 11% of the cell, where the density is under 0.001 electrons per bohr³.", "The remaining notes are on the crystal's structure and ground state.", "The ground state's moments on plutonium are the spins alone, without the orbital moments that spin–orbit coupling brings. The real moments on plutonium, and their order, may be quite different, or they may vanish.", "The magnetic order is undecided, since the lowest states are too close to rank with confidence.", "An order of the f orbitals strains the crystal by up to 1.4% and shifts atoms by up to 0.05 Å, which is averaged out in the structure that is given."]}, "run_times": {"this_property": ["Our DFT code, r²SCAN+U single point with Bader charges (18 atoms, 75 k-points, spin-polarised): 49 s on 16 vCPUs (AMD EPYC)."]}}